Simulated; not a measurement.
{"formula": "YMgPd4Al2", "space_group": "R-3m", "property": "Bader charges", "method": {"name": "r²SCAN, with Bader's analysis of the density", "program": "our DFT code", "known_error": "In our tests on over 100 crystals, our DFT code's and VASP's mean charges of an element differed by 0.01 e in the median, and by about 0.3 e at most, in perchlorates, where our DFT code's match a calculation with all the electrons."}, "notes": ["Sites are numbered by element in the order of the structure's list, and are given only where an element's atoms differ by 0.05 e or more.", "A Bader charge is not an oxidation state: in a salt it's usually smaller, and in an alloy it also counts how the atoms share the space.", "Our own script averages the atoms' charges, and gives any maximum of the density on a bond between two like atoms of a non-metal or metalloid to those atoms.", "Electrons between the atoms, as in an electride, count as an atom's unless the density has a maximum there."], "values": {"mean_charges_e": {"Y": 1.79, "Mg": 1.61, "Pd": -1.6, "Al": 1.5}, "charges_of_unlike_sites_e": {"Pd1": -1.44, "Pd2": -1.76}, "mean_basin_volumes_Å3": {"Y": 15.0, "Mg": 5.0, "Pd": 24.1, "Al": 9.1}}, "structure": {"cell": {"a": 4.353, "c": 24.592}, "sites": [["Y", "3a", 0, 0, 0], ["Mg", "3b", 0, 0, 0.5], ["Pd", "6c", 0, 0, 0.128], ["Pd", "6c", 0, 0, 0.3971], ["Al", "6c", 0, 0, 0.2404]], "relaxed_in": "r²SCAN", "starting_structure": "a calculated one from the Alexandria database"}, "ground_state": {"method": "r²SCAN", "program": "our DFT code", "energy_above_hull_meV_per_atom": 56, "magnetic_order": "none"}, "run_times": {"this_property": ["Our DFT code, r²SCAN single point with Bader charges (8 atoms, 722 k-points): 18 s on 4 vCPUs (AMD EPYC)."]}}